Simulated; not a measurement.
{"formula": "Ba5Nb4O15", "space_group": "P-3m1", "property": "the electronic and static permittivities, Born charges and optical vibrations at Γ", "method": {"name": "the dielectric response, starting from the crystal as relaxed in r²SCAN+D3", "program": "our DFT code", "run_in": "r²SCAN+D3", "as_run": ["Our DFT code calculated the response to a field and the vibrations at Γ by perturbation theory in r²SCAN+D3, for the relaxed crystal. The k-mesh may be coarse for the vibrations. It wasn't refined further, since a small error in their forces would change the static permittivity by under 4%."], "by_quantity": ["birefringence: r²SCAN+D3, of the electrons alone, at long wavelengths; in size", "refractive index: r²SCAN+D3, of the electrons alone, at long wavelengths"], "in_general": "Perturbation theory gives the electronic permittivity and, except in most magnets, the Born charges. Where it can't take the ground state's functional, another stands in. Harmonic vibrations give the ions' part. Against measurements, r²SCAN's electronic permittivity was typically 5% off (HSE06's 2%), at worst 31% high or 66% low, and the top frequency 3%. Across 120 crystals, r²SCAN's static permittivity was typically 4% off below 20, and 21% above. Our DFT code gives the electrons' response and force constants. A repeat uses VASP. Our own scripts take slopes where runs give only forces or Berry phases, impose symmetry and sum rules, find the modes, and apply Gonze and Lee's formulas."}, "caution": "Some of these results are doubtful; see the notes after them.", "values": {"electronic_permittivity": 4.66, "static_permittivity": 58.9, "refractive_index": 2.159, "birefringence": 0.129, "lowest_optical_vibration_at_Γ_in_cm⁻¹": 70, "highest_vibration_at_Γ_without_the_longitudinal_shift_in_cm⁻¹": 854, "highest_vibration_at_Γ_with_the_longitudinal_shift_in_cm⁻¹": 860}, "structure": {"cell": {"a": 5.793, "c": 11.768}, "sites": [["Ba", "1a", 0, 0, 0], ["Ba", "2d", "1/3", "2/3", 0.2088], ["Ba", "2d", "1/3", "2/3", 0.5712], ["Nb", "2c", 0, 0, 0.3175], ["Nb", "2d", "1/3", "2/3", 0.8947], ["O", "3e", 0.5, 0, 0], ["O", "6i", 0.164, 0.836, 0.3877], ["O", "6i", 0.1693, 0.8307, 0.8077]], "relaxed_in": "r²SCAN+D3", "starting_structure": "a measured one from the Crystallography Open Database"}, "notes_on_the_results": {"notes": ["Our DFT code calculated the response to a field and the vibrations at Γ by perturbation theory in r²SCAN+D3, for the relaxed crystal. The k-mesh may be coarse for the vibrations. It wasn't refined further, since a small error in their forces would change the static permittivity by under 4%.", "Electronic permittivity ε∞, with the ions held: 4.84 in the plane of a and b and 4.29 along c, with a mean of 4.66. Well below the gap and above the vibrations, the mean gives a refractive index of 2.159, and the birefringence is 0.129, with the lower index for a field along c.", "Born charges in e, as means over directions, with their range over an element's sites: Ba +2.63 to +3.13, Nb +5.79 to +7.23, O −3.01 to −2.42.", "Static permittivity, with the ions free and the cell held: 77.9 in the plane of a and b and 20.9 along c, with a mean of 58.9. Of the 54.3 that the ions add to the mean, 28.8 comes from the vibration at 120 cm⁻¹ (kinetic energy 72% O and 27% Ba), 12.1 from that at 70 cm⁻¹ (75% Ba and 16% O) and 4.76 from that at 194 cm⁻¹ (67% Nb and 24% O). The polar vibrations' mean frequency, weighted by what each adds and taken over inverse squares, is 104 cm⁻¹.", "Optical vibrations at Γ, without the longitudinal shift, run from 70 to 854 cm⁻¹, and number 69. The lowest one's kinetic energy is 75% Ba and 16% O, and the highest one's 95% O. With the field that a long polar wave brings, the highest frequency in any direction is 860 cm⁻¹."]}, "run_times": {"this_calculation": ["Our DFT code, r²SCAN+D3 DFPT Γ-point phonons, permittivity and Born charges with their ground state (24 atoms, 36 k-points, 48-point k-mesh for the field's response in a reduced basis): 9.2 min on 16 vCPUs (AMD EPYC)."]}}